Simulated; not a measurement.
{"formula": "LaNi4Zn8", "space_group": "I4/mmm", "property": "relaxed structure and formation energy", "method": {"name": "r²SCAN", "program": "dft", "known_error": "On alloys and other crystals with few anions or none in our tests, it missed measured formation enthalpies by 0.05 eV per atom and volumes by 1.5% on average. Its competing phases and elements may have used any of our builds. Put on one zero, their energies agreed within 0.13 meV per atom in nine of ten, but about one magnetic run in fifty ended in another state."}, "notes": ["A learned potential took the relaxation's first steps, and DFT finished it. No distortion of lower symmetry was looked for, except any that an order of spins or orbitals brings, so the crystal may be unstable against one.", "The hull is built from a list of measured and predicted phases of these elements, in the same method. Most of those were relaxed by a learned potential and then loosely by DFT, which in a few left the potential's cell as it was.", "In our tests the cohesive energies of 22 transition metals missed by 0.4 eV per atom on average, and a compound carries its elements' errors in proportion.", "The states at the Fermi level are averaged over about 0.1 eV.", "A label such as Zn1 counts that element's sites, in the structure's order.", "The formation energy is relative to double hcp La, ferromagnetic fcc Ni and hcp Zn.", "Our list of phases has no other structure of this formula, so none was compared."], "values": {"formation_energy_eV_per_atom": -0.267, "energy_above_hull_meV_per_atom": 42, "cohesive_energy_eV_per_atom": 2.91, "band_gap_eV": 0.0, "states_at_fermi_level_per_eV_per_atom": 0.61, "unenhanced_sommerfeld_coefficient_mJ_per_K2_per_mol_of_atoms": 1.44, "density_g_per_cm3": 8.04, "volume_Å3_per_atom": 14.25, "magnetic_order": "none", "dimensions_of_bonding": 3, "is_polar": false, "nearest_neighbours_Å": {"Ni–Zn": 2.49, "La–Zn": 2.99}, "neighbours": {"La": "12 Zn (4 at 2.99 and 8 at 3.20 Å) and 8 Ni at 3.29 Å", "Ni": "8 Zn (4 at 2.49 and 4 at 2.63 Å), 2 Ni at 2.50 Å and 2 La at 3.29 Å [icosahedron]", "Zn1": "4 Ni at 2.63 Å, 9 Zn (5 at 2.64 to 2.69 and 4 at 3.11 Å) and 1 La at 2.99 Å", "Zn2": "4 Ni at 2.49 Å, 6 Zn (2 at 2.66, 2 at 2.69 and 2 at 2.82 Å) and 2 La at 3.20 Å [distorted icosahedron]"}, "lowest_mixture_of_other_formulas": [{"formula": "LaNi2Zn9", "space_group": "I4_1/amd", "share_of_atoms": 0.577, "formation_energy_eV_per_atom": -0.315, "structure_is_from": "Alexandria"}, {"formula": "NiZn", "space_group": "P4/mmm", "share_of_atoms": 0.25, "formation_energy_eV_per_atom": -0.254, "structure_is_from": "the Materials Project"}, {"formula": "LaNi3Zn2", "space_group": "P6/mmm", "share_of_atoms": 0.173, "formation_energy_eV_per_atom": -0.365, "structure_is_by_analogy": true}], "energy_above_that_mixture_meV_per_atom": 42}, "structure": {"cell": {"a": 8.615, "c": 4.99}, "sites": [["La", "2a", 0, 0, 0], ["Ni", "8f", 0.25, 0.25, 0.25], ["Zn", "8i", 0.347, 0, 0], ["Zn", "8j", 0.2683, 0.5, 0]], "relaxed_in": "r²SCAN", "before_relaxation": {"source": "a calculated one from the Alexandria database", "space_group": "I4/mmm", "cell": {"a": 8.707, "c": 5.077}, "sites": [["La", "2a", 0, 0, 0], ["Ni", "8f", 0.25, 0.25, 0.25], ["Zn", "8i", 0.3462, 0, 0], ["Zn", "8j", 0.2724, 0.5, 0]]}}, "notes_on_the_results": {"notes": ["The relaxed crystal is itself among the listed phases, one from Alexandria.", "No lower state came from starting with parallel or opposed spins."]}, "run_times": {"relaxation_and_ground_state": ["The learned potential PET-OMat, first guess at the structure, which DFT may not use (13 atoms): 11 s on 4 vCPUs (AMD EPYC).", "r²SCAN single point, 7 runs: from 8 s (13 atoms, 192 k-points, light settings) to 32 s (26 atoms, 80 k-points, spin-polarised, light settings) on 4 vCPUs, summing to 1.8 min.", "r²SCAN single point, 5 runs: from 8 s (13 atoms, 160 k-points, spin-polarised, light settings) to 34 s (26 atoms, 96 k-points, spin-polarised, light settings) on 16 vCPUs, summing to 83 s.", "r²SCAN relaxation (13 atoms, 180 k-points, 6 steps): 29 s on 4 vCPUs (Intel Xeon Platinum 8488C).", "r²SCAN single point with band energies (13 atoms, 256 k-points, bands at 140 k-points): 24 s on 4 vCPUs (Intel Xeon 6975P-C).", "Together these used 34 vCPU-minutes."]}}